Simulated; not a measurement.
{"formula": "Ho4NiGa12", "space_group": "Im-3m", "property": "electric field gradients and quadrupole couplings", "method": {"name": "r²SCAN", "program": "our DFT code", "known_error": "In our tests on 74 crystals, 83 quadrupole couplings of various elements lay typically 10% from the measured ones, and within 25% four times in five, though small ones can be far off."}, "notes": ["In our tests on five metals of lanthanides with 4f in the core, each relaxed in both codes, our DFT code's and VASP's gradients at atoms other than the lanthanide and Pt differed by up to a quarter, and small ones and their asymmetries by more.", "The remaining notes are on the crystal's structure and ground state.", "Ho is calculated as trivalent, with its 4f electrons held in the core, so their moment and levels are left out. Its PAW file is pslibrary's, regenerated with an added f projector that was set by agreement with VASP."], "caution": "Some of these results are doubtful; see the notes after them.", "structure": {"cell": {"a": 8.475}, "sites": [["Ho", "8c", 0.25, 0.25, 0.25], ["Ni", "2a", 0, 0, 0], ["Ga", "12d", 0.25, 0, 0.5], ["Ga", "12e", 0.2878, 0, 0]], "relaxed_in": "r²SCAN", "starting_structure": "a calculated one from the Materials Project"}, "values": {"sites": null}, "ground_state": {"method": "r²SCAN", "program": "our DFT code", "energy_above_hull_meV_per_atom": 4, "magnetic_order_without_4f_moments": "none"}, "notes_on_the_results": {"notes": ["The gradients are for atoms at rest. Vzz is the tensor's principal value of largest size, in 10²¹ V/m², and η its asymmetry. C_Q is the size of eQVzz/h, for ⁶⁹Ga, which has spin 3/2 and Q = +171 mb (Stone, IAEA, INDC(NDS)-0833, 2021). A site's number counts its element's sites in the structure's order. None is given as a value, since a gradient at Ga didn't settle.", "At Ga1, Vzz = +6.45 along ⟨100⟩ and η = 0, so ⁶⁹Ga has C_Q = 26.7 MHz and its NQR line at 13.3 MHz.", "The gradient at Ga2 didn't settle, since its Vzz of about +0.14 changes by 0.23 on a coarser mesh of k-points.", "By Löwdin's projections, Ga1's p orbital along the axis of Vzz holds 0.58 electrons, and the two across it 0.74 each on average. These counts move charge from anions to cations, so they compare only between sites with like neighbours, and to about 0.03 electron. In our tests an imbalance of under 0.2 electron followed the gradient poorly.", "Vzz at other sites: Ho +7.96, Ni 0 by symmetry. Vzz at Ho is unsure, since the 4f electrons are frozen as a round shell, which leaves out their own gradient.", "At another element's site that isn't called unsure, a coarser mesh of k-points may change the gradient by up to a quarter, or by 0.04 × 10²¹ V/m² where it is small."]}, "run_times": {"this_property": ["Our DFT code, r²SCAN single point with electric field gradients (17 atoms, 9×9×9 k-mesh): 11 s on 16 vCPUs (AMD EPYC).", "Our DFT code, r²SCAN single point with electric field gradients (17 atoms, 7×7×7 k-mesh): 24 s on 4 vCPUs (AMD EPYC).", "Our DFT code, r²SCAN single point (17 atoms, 7×7×7 k-mesh): 30 s on 4 vCPUs (AMD EPYC).", "Together these used 6.5 vCPU-minutes."]}}